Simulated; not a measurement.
{"formula": "KZnF3", "space_group": "Pm-3m", "property": "the electronic and static permittivities, Born charges and optical vibrations at Γ", "method": {"name": "the dielectric response, starting from the crystal as relaxed in PBE", "program": "our DFT code", "run_in": "PBE", "as_run": ["Our DFT code calculated the response to a field and the vibrations at Γ by perturbation theory in PBE, for the relaxed crystal."], "by_quantity": ["birefringence: PBE, of the electrons alone, at long wavelengths; in size", "refractive index: PBE, of the electrons alone, at long wavelengths"], "in_general": "Perturbation theory gives the electronic permittivity and, except in most magnets, the Born charges. Where it can't take the ground state's functional, another stands in. Harmonic vibrations give the ions' part. Against measurements, r²SCAN's electronic permittivity was typically 5% off (HSE06's 2%), at worst 31% high or 66% low, and the top frequency 3%. Across 120 crystals, r²SCAN's static permittivity was typically 4% off below 20, and 21% above. Our DFT code gives the electrons' response and force constants. A repeat uses VASP. Our own scripts take slopes where runs give only forces or Berry phases, impose symmetry and sum rules, find the modes, and apply Gonze and Lee's formulas."}, "notes": ["Our DFT code calculated the response to a field and the vibrations at Γ by perturbation theory in PBE, for the relaxed crystal."], "structure": {"cell": {"a": 4.127}, "sites": [["K", "1a", 0, 0, 0], ["Zn", "1b", 0.5, 0.5, 0.5], ["F", "3c", 0, 0.5, 0.5]], "relaxed_in": "PBE", "starting_structure": "a measured one from the Crystallography Open Database"}, "values": {"electronic_permittivity": 2.37, "static_permittivity": 10.6, "refractive_index": 1.541, "birefringence": 0, "lowest_optical_vibration_at_Γ_in_cm⁻¹": 114, "highest_vibration_at_Γ_without_the_longitudinal_shift_in_cm⁻¹": 376, "highest_vibration_at_Γ_with_the_longitudinal_shift_in_cm⁻¹": 453}, "notes_on_the_results": {"notes": ["Electronic permittivity ε∞, with the ions held: 2.37. Well below the gap and above the vibrations, the mean gives a refractive index of 1.541.", "Born charges in e, as means over directions: K +1.19, Zn +2.35, F −1.18 (principal values −1.76, −0.89 and −0.89).", "Static permittivity, with the ions free and the cell held: 10.6. Of the 8.21 that the ions add to the mean, 3.82 comes from the vibration at 174 cm⁻¹ (kinetic energy 55% F and 44% Zn) and 3.74 from that at 114 cm⁻¹ (75% K and 17% F). The polar vibrations' mean frequency, weighted by what each adds and taken over inverse squares, is 140 cm⁻¹.", "Optical vibrations at Γ, without the longitudinal shift, in cm⁻¹: 114* (×3), 144 (×3), 174* (×3), 376* (×3). Those marked * are infrared-active. The lowest one's kinetic energy is 75% K and 17% F, and the highest one's 93% F. With the field that a long polar wave brings, the highest frequency in any direction is 453 cm⁻¹, and that vibration's kinetic energy is 80% F and 18% Zn."]}, "run_times": {"this_calculation": ["Our DFT code, PBE DFPT Γ-point phonons, permittivity and Born charges with their ground state (5 atoms, 128 k-points): 10 s on 4 vCPUs (AMD EPYC)."]}}